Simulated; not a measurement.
{"formula": "Lu2SiO5", "space_group": "P2_1/c", "property": "phonon spectrum", "method": {"name": "harmonic phonons by finite displacements in r²SCAN", "program": "The DFT code for the forces and phonopy 4.13 for the interpolation, with our own scripts for the force constants and sums", "known_error": "In our tests of r²SCAN on insulators without moments, the highest optical frequency at Γ, without any longitudinal shift, was typically 1.3% from the measured one (91 crystals) and the entropy at 298 K 1.2% (62), with nine in ten within about 6 and 4%, but one soft polar mode was 30% too low."}, "notes": ["The force constants are from frozen waves at 8 distinct wavevectors, on a superlattice that is at least 13 Å across.", "The LO–TO splitting is from Born charges and ε∞ found by perturbation theory with r²SCAN.", "The optical frequencies at Γ are without the shift of the longitudinal modes.", "The sums over the modes are given whether or not the crystal survives to each temperature, and leave out anharmonicity and thermal expansion.", "An instability between the calculated wavevectors could be missed, as could a weak one to a uniform strain.", "The Debye temperature is that of a Debye spectrum with the same mean frequency, and can lie far from the usual one, which rests on the sound waves.", "The dispersion's lines are in the reciprocal axes of the conventional cell, and run from Γ up to the wave that doubles the primitive cell. A point with * is interpolated, which is least sure for the lowest branches, and can make a real mode imaginary. At ζ = 0 the longitudinal modes have their shift for that direction. Only the lowest and the highest modes are listed, and … stands for the rest.", "Wavevectors q are in the reciprocal axes of the conventional cell.", "The remaining notes are on the crystal's structure and ground state.", "A real form can lie above another if it is made at high pressure or temperature. DFT can also misrank two forms, as r²SCAN puts rutile above anatase, and hcp Co above bcc.", "The gap in r²SCAN is typically 20 to 30% too narrow, by our tests."], "caution": "The crystal's structure or ground state is in some doubt; see the notes after the results.", "structure": {"cell": {"a": 9.044, "b": 6.636, "c": 6.609, "beta": 101.55}, "sites": [["Lu", "4e", 0.0328, 0.1187, 0.2296], ["Lu", "4e", 0.3557, 0.141, 0.0082], ["Si", "4e", 0.2978, 0.5966, 0.0002], ["O", "4e", 0.1081, 0.1216, 0.925], ["O", "4e", 0.1152, 0.6455, 0.9769], ["O", "4e", 0.2884, 0.0599, 0.3023], ["O", "4e", 0.3565, 0.0632, 0.6842], ["O", "4e", 0.3993, 0.704, 0.5031]], "relaxed_in": "r²SCAN", "starting_structure": "a measured one from the Crystallography Open Database"}, "values": {"has_imaginary_modes": false, "highest_frequency_cm-1": 1058, "optical_frequencies_at_gamma_cm-1": [68, 75, 82, 87, 88, 92, 93, 97, 114, 116, 118, 124, 128, 133, 140, 150, 156, 161, 163, 178, 191, 194, 194, 194, 207, 218, 218, 220, 225, 238, 243, 246, 247, 262, 265, 278, 280, 281, 294, 302, 303, 304, 315, 323, 329, 353, 358, 359, 375, 391, 395, 397, 410, 424, 441, 447, 452, 458, 465, 470, 478, 483, 484, 497, 510, 510, 511, 536, 541, 551, 554, 565, 571, 577, 582, 583, 608, 816, 824, 833, 834, 859, 868, 872, 874, 916, 919, 928, 965, 971, 978, 1007, 1012], "highest_longitudinal_frequency_at_gamma_cm-1": 1052, "frequencies_at_zone_boundary_cm-1": {"q = (1/2, 0, 0)": [19, 48, 62, 66, 74, 87, 87, 89, 92, 93, 96, 104, 115, 116, 120, 129, 134, 142, 145, 152, 161, 162, 178, 183, 193, 195, 198, 202, 224, 224, 230, 233, 243, 244, 252, 252, 253, 265, 279, 279, 291, 295, 296, 303, 318, 318, 323, 330, 355, 355, 366, 375, 397, 400, 407, 411, 427, 441, 453, 456, 459, 462, 464, 470, 480, 486, 507, 509, 528, 529, 540, 549, 554, 557, 576, 579, 579, 580, 584, 604, 823, 827, 832, 838, 863, 871, 872, 875, 915, 929, 968, 969, 971, 981, 1011, 1017], "q = (0, 0, 1/2)": [52, 52, 73, 73, 89, 89, 95, 95, 99, 99, 110, 110, 124, 124, 132, 132, 141, 141, 145, 145, 164, 164, 189, 189, 198, 198, 205, 205, 210, 210, 222, 222, 241, 241, 257, 257, 261, 261, 277, 277, 289, 289, 295, 295, 310, 310, 326, 326, 368, 368, 373, 373, 388, 388, 414, 414, 438, 438, 443, 443, 452, 452, 478, 478, 492, 492, 505, 505, 521, 521, 534, 534, 559, 559, 572, 572, 581, 581, 599, 599, 822, 822, 846, 846, 876, 876, 884, 884, 934, 934, 948, 948, 971, 971, 1011, 1011], "q = (1/2, 1/2, 0)": [63, 63, 67, 67, 85, 85, 97, 97, 107, 107, 117, 117, 122, 122, 133, 133, 142, 142, 151, 151, 158, 158, 176, 176, 186, 186, 204, 204, 213, 213, 227, 227, 244, 244, 249, 249, 264, 264, 284, 284, 287, 287, 299, 299, 314, 314, 342, 342, 347, 347, 377, 377, 401, 401, 409, 409, 424, 424, 446, 446, 462, 462, 472, 472, 483, 483, 510, 510, 520, 520, 523, 523, 566, 566, 571, 571, 587, 587, 606, 606, 825, 825, 838, 838, 861, 861, 876, 876, 918, 918, 940, 940, 973, 973, 1055, 1055], "q = (0, 1/2, 0)": [64, 64, 71, 71, 83, 83, 100, 100, 104, 104, 118, 118, 119, 119, 132, 132, 139, 139, 154, 154, 155, 155, 172, 172, 183, 183, 203, 203, 217, 217, 226, 226, 246, 246, 253, 253, 275, 275, 285, 285, 290, 290, 302, 302, 304, 304, 344, 344, 347, 347, 376, 376, 389, 389, 417, 417, 434, 434, 441, 441, 470, 470, 473, 473, 484, 484, 497, 497, 513, 513, 537, 537, 551, 551, 578, 578, 585, 585, 605, 605, 824, 824, 837, 837, 862, 862, 876, 876, 920, 920, 940, 940, 973, 973, 1056, 1056], "q = (1/2, 1/2, 1/2)": [66, 66, 85, 85, 96, 96, 103, 103, 111, 111, 117, 117, 118, 118, 131, 131, 150, 150, 162, 162, 168, 168, 175, 175, 194, 194, 201, 201, 214, 214, 224, 224, 242, 242, 250, 250, 258, 258, 276, 276, 288, 288, 300, 300, 320, 320, 331, 331, 369, 369, 379, 379, 381, 381, 395, 395, 430, 430, 442, 442, 463, 463, 479, 479, 493, 493, 501, 501, 508, 508, 538, 538, 565, 565, 580, 580, 582, 582, 595, 595, 833, 833, 834, 834, 874, 874, 876, 876, 930, 930, 933, 933, 980, 980, 1034, 1034], "q = (0, 1/2, 1/2)": [66, 66, 85, 85, 89, 89, 95, 95, 112, 112, 112, 112, 122, 122, 133, 133, 156, 156, 156, 156, 169, 169, 182, 182, 191, 191, 200, 200, 212, 212, 225, 225, 241, 241, 252, 252, 270, 270, 271, 271, 294, 294, 297, 297, 319, 319, 327, 327, 364, 364, 376, 376, 390, 390, 392, 392, 434, 434, 441, 441, 460, 460, 476, 476, 494, 494, 499, 499, 515, 515, 534, 534, 570, 570, 574, 574, 588, 588, 588, 588, 825, 825, 842, 842, 875, 875, 875, 875, 923, 923, 937, 937, 980, 980, 1036, 1036], "q = (1/2, 0, 1/2)": [70, 70, 78, 78, 84, 84, 94, 94, 97, 97, 103, 103, 126, 126, 127, 127, 142, 142, 146, 146, 158, 158, 191, 191, 195, 195, 207, 207, 219, 219, 223, 223, 242, 242, 253, 253, 261, 261, 264, 264, 285, 285, 302, 302, 313, 313, 328, 328, 363, 363, 382, 382, 393, 393, 412, 412, 432, 432, 441, 441, 448, 448, 480, 480, 505, 505, 506, 506, 513, 513, 535, 535, 559, 559, 573, 573, 577, 577, 602, 602, 830, 830, 841, 841, 877, 877, 886, 886, 921, 921, 954, 954, 974, 974, 1010, 1010]}, "dispersion_cm-1": {"(ζ, 0, 0)": {"ζ = 0": [0, 0, 0, 68, 75, 82, 88, 88, 92, 93, 97, 115, 116, 118, 124, 128, 133, "…", 971, 974, 978, 1012, 1017], "ζ = 1/4*": [13, 29, 46, 70, 74, 84, 86, 86, 89, 93, 100, 109, 114, 116, 119, "…", 971, 971, 980, 1012, 1017], "ζ = 1/2": [19, 48, 62, 65, 74, 87, 87, 89, 92, 93, 96, 104, 115, 116, 120, "…", 969, 971, 981, 1011, 1017]}, "(0, ζ, 0)": {"ζ = 0": [0, 0, 0, 68, 75, 82, 87, 88, 92, 93, 97, 114, 116, 118, 124, 129, 133, "…", 965, 978, 1007, 1012, 1052], "ζ = 1/4*": [38, 39, 71, 73, 80, 81, 91, 92, 100, 101, 105, 113, 114, 116, 124, "…", 956, 973, 984, 1038, 1057], "ζ = 1/2": [64, 64, 71, 71, 83, 83, 100, 100, 104, 104, 118, 118, 119, 119, 132, 132, 139, 139, 154, 154, 155, 155, 172, 172, 183, 183, 203, 203, 217, 217, "…", 876, 876, 920, 920, 940, 940, 973, 973, 1056, 1056]}, "(0, 0, ζ)": {"ζ = 0": [0, 0, 0, 68, 75, 82, 88, 91, 92, 93, 97, 114, 116, 118, 124, 128, 133, "…", 965, 971, 978, 1012, 1013], "ζ = 1/4*": [30, 41, 60, 65, 86, 88, 94, 96, 98, 99, 108, 111, 114, 116, 122, "…", 960, 970, 977, 1011, 1011], "ζ = 1/2": [52, 52, 73, 73, 89, 89, 95, 95, 99, 99, 110, 110, 124, 124, 132, 132, 141, 141, 145, 145, 164, 164, 189, 189, 198, 198, 205, 205, 210, 210, "…", 884, 884, 934, 934, 948, 948, 971, 971, 1011, 1011]}}, "density_of_states": {"bin_width_cm-1": 100, "percent_of_modes": [9, 19, 17, 12, 13, 13, 1, 0, 8, 6, 2]}, "mean_frequency_cm-1": 407, "mean_frequency_by_element_cm-1": {"Lu": 138, "Si": 588, "O": 478}, "debye_temperature_of_the_mean_frequency_K": 780, "widest_gap_cm-1": 208, "branch_groups": [{"branches": 80, "range_cm-1": [0, 608], "kinetic_energy_percent": {"O": 61, "Lu": 30}}, {"branches": 16, "range_cm-1": [816, 1058], "kinetic_energy_percent": {"O": 71, "Si": 29}}], "zero_point_energy_meV_per_atom": 75.6, "vibrational_free_energy_meV_per_atom": {"50 K": 75, "100 K": 74, "200 K": 65, "298 K": 49, "600 K": -35, "1000 K": -199}, "vibrational_entropy_J_per_K_mol_atoms": {"50 K": 1.4, "100 K": 5.0, "200 K": 12.5, "298 K": 18.9, "600 K": 33.2, "1000 K": 45.2}, "isochoric_heat_capacity_J_per_K_mol_atoms": {"50 K": 3.0, "100 K": 7.7, "200 K": 14.2, "298 K": 18.0, "600 K": 22.5, "1000 K": 24.0}, "isochoric_specific_heat_at_298_K_J_per_g_K": 0.314, "mean_on_site_force_constant_N_per_m": {"Lu": 255, "Si": 718, "O": 270}, "rms_displacement_along_one_axis_at_298_K_Å": {"Lu": 0.065, "Si": 0.061, "O": 0.079}, "rms_displacement_along_one_axis_at_0_K_Å": {"Lu": 0.029, "Si": 0.039, "O": 0.054}, "rms_displacement_by_axis_at_298_K_Å": {"Lu": {"a": 0.067, "b": 0.061, "c": 0.068}, "Si": {"a": 0.062, "b": 0.055, "c": 0.064}, "O": {"a": 0.082, "b": 0.073, "c": 0.082}}}, "ground_state": {"method": "r²SCAN", "program": "dft", "energy_above_hull_meV_per_atom": 19, "magnetic_order": "none"}, "notes_on_the_results": {"notes": ["The zone's boundary is listed only where a wave doubles the cell. The softest mode there has 81% of its kinetic energy on Lu and 14% on O, and moves the atoms mostly along c.", "The remaining notes are on the crystal's structure and ground state.", "The crystal lies 19 meV per atom above another structure of this formula, a measured one (COD 2300211) in space group C2/c."]}, "run_times": {"this_property": ["r²SCAN single point (32 atoms, 32 k-points): 41 s on 4 vCPUs (AMD EPYC).", "r²SCAN single point, 216 runs: from 14 s (32 atoms, 32 k-points) to 77 s (64 atoms, 16 k-points) on 16 vCPUs, summing to 2.0 h.", "r²SCAN DFPT permittivity and Born charges with their ground state (32 atoms, 24 k-points, further k-points of its own for the field's response): 34 s on 16 vCPUs (AMD EPYC).", "phonopy, phonon spectrum and thermal properties from given force constants (32 atoms): 10 s on 4 vCPUs (AMD EPYC).", "phonopy, phonon density of states from given force constants (32 atoms): 4 s on 4 vCPUs (AMD EPYC).", "phonopy, phonon dispersion from given force constants (32 atoms): 2 s on 4 vCPUs (AMD EPYC).", "Together these used 33 vCPU-hours."]}}